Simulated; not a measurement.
{"formula": "Ga7AlP8", "space_group": "F-43m", "property": "point defect", "of": {"defect": "Cr on Ga's site", "site": ["Ga", "4a", 0, 0, 0]}, "method": {"name": "r²SCAN supercell at one k-point, searched from several starting structures in PBEsol, corrected for its size, and set against HSE06's band edges", "program": "VASP 6.6.1, with our DFT code for the band edges and the permittivity, and pydefect 0.10.1 for the correction", "known_error": "Twenty-nine levels of Ti to Cu, nearly all in tetrahedral semiconductors, were 0.2 eV from measured ones on average, but both in gaps of over 3.5 eV were 0.8 too high; formation energies were 0.5 eV off for Schottky and Frenkel pairs, nearly all in halides, and a like calculation of neutral oxygen vacancies was 0.8 eV off."}, "notes": ["Where Cr has a partly filled d or f shell, its levels are less sure, since r²SCAN misplaces such a shell.", "Only the nearest neighbours are listed, so longer bonds may be left out.", "The remaining notes are on the crystal's structure and ground state.", "The gap in r²SCAN is typically 20 to 30% too narrow, by our tests."], "caution": "Some of these results are doubtful; see the notes after them.", "values": {"host_band_gap_eV": 2.27, "stable_charges": [1, 0, -1, -2], "transition_levels": [{"charges": "+1/0", "above_valence_band_eV": 0.5, "below_conduction_band_eV": 1.77}, {"charges": "0/-1", "above_valence_band_eV": 1.33, "below_conduction_band_eV": 0.94}, {"charges": "-1/-2", "above_valence_band_eV": 1.97, "below_conduction_band_eV": 0.3}], "formation_energy_with_fermi_level_at_valence_band_top_eV": {"+1": 0.92, "0": 1.41, "-1": 2.74, "-2": 4.71}, "formation_energy_with_fermi_level_in_mid_gap_eV": 1.41, "growth_for_these_energies": {"favours_the_defect": "most", "chemical_potentials_from_elements_at_0_K_eV": {"Cr": -1.0, "Ga": -0.91}, "in_equilibrium_with": ["solid AlP from the Materials Project", "solid CrP from the Materials Project"]}, "unpaired_electrons": {"+1": 2, "0": 3, "-1": 4, "-2": 5}, "capture_of_a_carrier": {"charge_before": -1, "captures": "hole", "zero_phonon_line_eV": 1.33, "relaxation_energy_eV": 0.12, "mean_phonon_energy_meV": 32, "huang_rhys_factor": 3.8, "classical_barrier_to_nonradiative_capture_eV": 2.96, "emission_peak_if_radiative_eV": 1.2, "emission_width_at_300_K_eV": 0.2}}, "structure": {"cell": {"a": 10.912}, "sites": [["Ga", "4a", 0, 0, 0], ["Ga", "24g", 0.0001, 0.25, 0.25], ["Al", "4b", 0.5, 0.5, 0.5], ["P", "16e", 0.375, 0.375, 0.375], ["P", "16e", 0.875, 0.875, 0.875]], "relaxed_in": "r²SCAN", "starting_structure": "an ordered model of a disordered alloy, made by putting other elements into a structure from the Materials Project or the Crystallography Open Database and relaxing it with the learned potential PET-OMat"}, "ground_state": {"method": "r²SCAN", "program": "our DFT code", "energy_above_hull_meV_per_atom": 2, "magnetic_order": "none"}, "notes_on_the_results": {"notes": ["Charges from +3 to −3 were calculated, in a supercell of 64 atoms whose images lie 10.9 Å apart. There, at one mean-value k-point, away from Γ, VASP relaxed 35 defect structures with PBEsol, and then, with r²SCAN, the best at each charge that the defect held. A relaxation stops, often at its first step in the second functional, once it is predicted to gain under 4 meV more in the first or 8 meV in the second, and that gain is counted. One that runs out of steps may have up to 50 meV left. The size correction (after Kumagai and Oba) uses a static permittivity of 11.2. Of two sites it is on the one that is lowest at a charge of +3, by 0.09 eV in PBEsol. Its other charges were started only there, and on another site its levels may differ.", "Aligned by the mean electrostatic potential, HSE06's valence-band top lies 0.26 eV below r²SCAN's, and its conduction-band bottom 0.14 eV above r²SCAN's, whose gap is 1.87 eV with the supercell's settings. Unless it is said below, a deep level stays put while those edges move, so its depth changes by that edge's shift.", "At a charge of +1, with two unpaired electrons and 81% of the atoms' spin on one Cr, it has 4 P at 2.32 Å, where Ga had 4 P at 2.36 Å. At a charge of 0, with three unpaired electrons and 85% of the atoms' spin on one Cr, it has 4 P at 2.34 to 2.38 Å, where Ga had 4 P at 2.36 Å. At a charge of −1, with four unpaired electrons and 87% of the atoms' spin on one Cr, it has 4 P at 2.36 to 2.39 Å, where Ga had 4 P at 2.36 Å. At a charge of −2, with five unpaired electrons and 86% of the atoms' spin on one Cr, it has 4 P at 2.38 Å, where Ga had 4 P at 2.36 Å.", "These energies put the crystal 2 meV per atom above its competing phases of other formulas, which is within the functional's error, so it is taken as level with them, which narrows the chemical potentials' range or fixes them.", "At a charge of −1 the defect can capture a hole from the valence-band top, which frees 1.33 eV. The atoms then move, by 1.6 amu^½ Å in mass-weighted distance, and give 0.12 eV to phonons, so the emission peaks at 1.20 eV. Of that relaxation, 0.03 eV is the correction for the cell's size, mostly for the ions' polarisation beyond it. The motion and its forces are only those within the cell. By the forces that set off that motion, the phonons' mean energy is 32 meV, and so the Huang–Rhys factor is 3.8. That makes the band 0.15 eV wide at half its height in the cold, and 0.20 eV at 300 K. The two states' parabolas cross 3.0 eV up, which is the classical barrier to capture without light. Any error in HSE06's gap passes into these energies. Stiff modes rule the phonons' mean energy, so the Huang–Rhys factor is a lower bound. This isn't the light of a transition within Cr's own d or f shells, which wasn't calculated. In our tests in GaN, this method's emission peaks were 0.15 to 0.9 eV too low.", "With the Fermi level at the valence-band top, the formation energy is 2.60 eV at a charge of +3 and 8.81 eV at −3. By these runs those charges are never stable, and in a larger cell the defect may not keep them."]}, "run_times": {"this_property": ["Our DFT code, r²SCAN single point (16 atoms, 3×3×3 k-mesh): 6 s on 4 vCPUs (AMD EPYC).", "Our DFT code, HSE06 single point with band energies (16 atoms, 3×3×3 k-mesh, bands at 2 k-points): 29 s on 16 vCPUs (AMD EPYC).", "Our DFT code, r²SCAN single point with band energies (16 atoms, 4×4×4 k-mesh, bands at 4 k-points): 12 s on 4 vCPUs (AMD EPYC).", "Our DFT code, r²SCAN DFPT Γ-point phonons, permittivity and Born charges with their ground state (16 atoms, 4×4×4 k-mesh, 4×4×4 k-mesh for the density and further k-points of its own for the field's response): 49 s on 16 vCPUs (AMD EPYC).", "pydefect, finite-size charge corrections, 38 runs: 2 to 3 s each on 4 vCPUs, summing to 79 s.", "Its runs, timed or not, include those on the perfect crystal, and any on an element, but not those behind its hull of competing phases."]}}